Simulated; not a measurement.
{"formula": "Cs2RbNpF8", "space_group": "I-4m2", "property": "Mössbauer parameters", "of": {"nucleus": "237Np"}, "method": {"name": "r²SCAN", "program": "dft", "known_error": "In our tests its isomer shifts missed 6 measured ones by 6 mm/s on average, of a range of 92."}, "notes": ["The parameters are for atoms at rest. They are calculated with harder PAW data than usual. Velocities are for the γ ray of 59.54 keV. They are calculated without the U, on the structure and in the magnetic order that r²SCAN+U gave. The coupling is eQVzz, for the ground level's tabulated quadrupole moment Q of +3886 mb (Stone, IAEA, INDC(NDS)-0833, 2021).", "The isomer shift is against NpAl₂, from the density at the nucleus by a straight line that is fitted to the measured shifts of 6 sites. So few sites, of which only one is in a metal, make the known error itself unsure. The one of Np(VI) was missed by 16 mm/s when it was left out of the fit. We haven't compared this nucleus's calculated couplings with measured ones.", "Spin–orbit coupling is left out, which can move the gradients at and beside Np. In our tests it moved some heavy elements' by next to nothing, and Bi's in Bi₂Se₃ by over half.", "The gradients are those of the magnetic state, whose order, uneven filling of the orbitals or slight distortion can give a site a gradient or an asymmetry that the structure's symmetry forbids.", "The remaining notes are on the crystal's structure and ground state.", "The ground state's moments on neptunium are the spins alone, without the orbital moments that spin–orbit coupling brings. The real moments on neptunium, and their order, may be quite different, or they may vanish.", "With spin–orbit coupling a gap in r²SCAN+U is usually too narrow, so it needn't be nearer the real one than the gap without.", "r²SCAN+U can choose the wrong magnetic order, or give one to a crystal that really has none."], "caution": "The crystal's structure or ground state is in some doubt; see the notes after the results.", "structure": {"cell": {"a": 6.429, "c": 12.238}, "sites": [["Cs", "2a", 0, 0, 0], ["Cs", "2c", 0, 0.5, 0.25], ["Rb", "2b", 0, 0, 0.5], ["Np", "2d", 0, 0.5, 0.75], ["F", "16j", 0.1941, 0.3009, 0.6462]], "relaxed_in": "r²SCAN+U (U = 1 eV on Np)", "starting_structure": "a calculated one from the Alexandria database"}, "values": {"sites": {"Np": {"isomer_shift_mm_per_s": -35, "quadrupole_coupling_mm_per_s": null}}}, "ground_state": {"method": "r²SCAN+U", "program": "dft", "energy_above_hull_meV_per_atom": 0, "magnetic_order": "ferromagnetic", "kind_of_order_is_decided_in_this_method": false}, "notes_on_the_results": {"notes": ["At Np the calculation gives a quadrupole coupling eQVzz of −37.71 mm/s, from Vzz = −19.3 at right angles to c and η = 0.01, with Vzz in 10²¹ V/m².", "No quadrupole coupling is given as a value, since the f shell may be partly filled, and this calculation can't be relied on for which of its orbitals are filled.", "No hyperfine field is given, since at Np it usually comes mostly from the 5f electrons' orbital moment, which needs spin–orbit coupling.", "The remaining notes are on the crystal's structure and ground state.", "The magnetic order is undecided, since the lowest states are too close to rank with confidence.", "The electrons with a U may settle in several states, and this is the lowest that a search found in this cell."]}, "run_times": {"this_property": ["r²SCAN single point, 2 runs (12 atoms, spin-polarised): 44 s (36 k-points) and 72 s (147 k-points) on 4 vCPUs (Intel Xeon).", "r²SCAN single point with electric field gradients (12 atoms, 147 k-points, spin-polarised, 800 eV cutoff): 5.5 min on 4 vCPUs (Intel Xeon).", "Together these used 30 vCPU-minutes."]}}